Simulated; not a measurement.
{"formula": "BaNiSi3", "space_group": "I4mm", "property": "orbital make-up of the electronic states", "method": {"name": "r²SCAN, with Löwdin's projections of the states", "program": "our DFT code", "known_error": "In our tests on 61 crystals, our DFT code and VASP agreed within 0.05 eV on a centre and 1 point on a share nine times in ten, but another choice of orbitals often changes a share by 10 to 60% of itself, and typically moves a centre by 0.1 eV, or by 0.3 for an early metal's d and 0.7 for a metal's p."}, "notes": ["Our DFT code projects the states on free atoms' orbitals, made orthogonal by Löwdin's method, and our own script averages over energy, so counts and shares are approximate.", "A shell's centre is the mean energy of the middle 80% of its filled states, over all its element's atoms, and its marks are the means around their 10% and 90% points. Its count includes its share of the bonds, so a formally empty shell has one too.", "Energies are from the Fermi level, and states are counted down to −12 eV, or −17 for Ba 5p and Si 3p. A shell may have gaps between its marks, so its centre is a mean and needn't be a level. Weight in a distant band can pull a mark far out, and the centre too.", "Densities of states are of both spins, and are converged to about 5%, except beside narrow peaks and in dips. Those at the Fermi level are averaged over about 0.1 eV, so beside a steep edge they take in its tail.", "The rest of the states lies in shells that aren't named, such as most elements' outer s, or in no orbital, as between the atoms. Most metals' empty p shells aren't projected on, so their neighbours' counts and shares take in part of that weight.", "The empty d shell of Ba is projected on for the shares, and not for the counts.", "The d shell of Ba is wide enough to take in part of the neighbours' states, so its weight at the Fermi level can be too high.", "These states are calculated without spin–orbit coupling, which would split Ba 5p."], "structure": {"cell": {"a": 4.283, "c": 10.087}, "sites": [["Ba", "2a", 0, 0, 0], ["Ni", "2a", 0, 0, 0.349], ["Si", "2a", 0, 0, 0.6065], ["Si", "4b", 0, 0.5, 0.2505]], "relaxed_in": "r²SCAN", "starting_structure": "a calculated one from the Alexandria database"}, "values": {"filled_shells": {"Ba 5p": {"electrons_per_atom": 5.9, "centre_eV": -12.96, "lower_mark_eV": -13.5, "upper_mark_eV": -9.9}, "Ni 3d": {"electrons_per_atom": 8.9, "centre_eV": -2.09, "lower_mark_eV": -3.4, "upper_mark_eV": -1.1}, "Si 3p": {"electrons_per_atom": 3.0, "centre_eV": -3.45, "lower_mark_eV": -9.2, "upper_mark_eV": -0.8}}, "states_at_the_fermi_level_per_eV_per_atom": 0.36, "mean_states_per_eV_per_atom_in_ranges_from_the_fermi_level": {"−1.5 to 0 eV": 0.57, "−0.3 to 0 eV": 0.36, "0 to 0.3 eV": 0.34, "0 to 1.5 eV": 0.24}, "shares_at_the_fermi_level_percent": {"Si 3p": 49, "Ni 3d": 23, "Ba 5d": 11, "the rest": 17}, "states_at_the_fermi_level_per_eV_per_atom_of_its_element": {"Ba 5d": 0.19, "Ni 3d": 0.41, "Si 3p": 0.3}}, "ground_state": {"method": "r²SCAN", "program": "our DFT code", "energy_above_hull_meV_per_atom": 107, "magnetic_order": "none"}, "notes_on_the_results": {"notes": ["Within 1.5 eV of the Fermi level the density of states, per eV and atom and averaged over about 0.1 eV, is highest (0.94) at the lower end of that range. Within 1.5 eV of the Fermi level it is lowest (0.15) at +0.95 eV."]}, "run_times": {"this_property": ["Our DFT code, r²SCAN single point with density of states, 2 runs (5 atoms, 9×9×9 k-mesh, 17×17×17 k-mesh for the density of states): 63 to 64 s each on 4 vCPUs (Intel Xeon).", "Of these, the runs added for the analysis of the shells (methods run: r²SCAN) used 4.2 vCPU-minutes.", "Of these, the runs added for the analysis of the Fermi level (methods run: r²SCAN) used 4.3 vCPU-minutes.", "A calculation may also rest on runs that weren't added for it."]}}